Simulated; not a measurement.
{"guest": "N", "face": "C54-TiSi₂(131)", "about": "N on the face and between the atoms under it. That bears on whether it gathers at the face of a growing film of TiSi2, or is buried in it. The face was cut from the crystal with a = 4.81, b = 8.27, c = 8.54 Å, with Si and Ti outermost.", "coverage": "1 N atom in the cell, or 1.4 on each nm²", "method": "Plane-wave PAW DFT in VASP 6.6.1, with its usual datasets at 450 eV. rev-vdW-DF2 made the structures, from the proposals of the learned potential PET-MAD. RPBE, BEEF-vdW and r²SCAN+rVV10 are single points on those, with all lengths scaled to each one's own lattice. The face is an ideal one, in a small cell with no other defect, and energies are electronic unless they say otherwise. The slab is Ti20Si40, 9.8 Å thick with its lowest 18 atoms held, in a cell of 0.74 nm² by 23.3 Å. Its k-mesh is 3×2 shifted for structures and 4×4 shifted for energies, which are extrapolated from a Gaussian smearing of 0.2 eV, and have a dipole correction. The slab's runs have no spin, and each state was tested for a magnet from one start in rev-vdW-DF2. Against rev-vdW-DF2's, lengths are +0.7% in RPBE, -0.1% in BEEF-vdW, -0.4% in r²SCAN+rVV10. A depth is measured from the surface that a ball of radius 4 Å traces as it rolls over the film's nuclei. An atom is on the face where that is negative, shallow down to 2.15 Å, and deep from there to 4.3 Å.", "search": "PET-MAD relaxed 224 starts of the atom, on the face and under it, and found 69 minima that leave the other atoms on their sites. DFT relaxed the lowest few of each zone, and also started in up to three shallow holes where PET-MAD has no minimum. A zone's state is the lowest that ended there. Any structure in which whole planes of the film had slid was set aside, even if lower, since these values are for the unfaulted film. PET-MAD then tried 96 bands between near minima, and 48 pushes of the atom. A top is the highest saddle that DFT converged on the lowest route that was found between two states, and was followed down on both sides. A route may begin at any site on the face whose depth is less than −0.8 Å, since moves along the face are taken to be easier. A lower state or route may exist, and a hop this near the face needn't have the bulk's barrier. Last, as a test, each buried state with a film atom over 0.6 Å off its clean site was shaken at random, by about 0.08 Å an atom, and relaxed again. One such shake can miss an unstable state.", "known_errors": ["Our check against measurements, mostly quoted ones, had only lone atoms in pure metals, with no halogen and only two on a lattice site. It added the interstitials' zero-point energies. For the deepest H's energy against the enthalpy of solution in the bulk, in 14 cases (H), rev-vdW-DF2 was off by a mean 0.11 eV (24% of their mean size), and by 21% in the changes between them, which met our mark. The first figure is 42% in RPBE, 52% in BEEF-vdW and 23% in r²SCAN+rVV10. For the face's state against the deepest, beside the enthalpy of segregation, in 15 cases (C, S, Si and H), rev-vdW-DF2 was off by a mean 0.29 eV (23% of their mean size), and by 56% in the changes between them, which missed our mark. The first figure is 25% in RPBE, 25% in BEEF-vdW and 30% in r²SCAN+rVV10. Those on a lattice site were off by 0.70 eV (50%) and 0.75 eV (79%), against measurements that we had marked beforehand as weak.", "For the barriers against measured ones, most of which are of diffusion in the bulk and were set beside the inner hop's, in 15 cases (C, H, N and O), rev-vdW-DF2 was off by a mean 0.24 eV (18% of their mean size), and by 34% in the changes between them, which missed our mark. The first figure is 17% in RPBE, 19% in BEEF-vdW and 19% in r²SCAN+rVV10.", "In random samples, the differences between a case's states and tops moved by a mean 0.01 eV (1% of their mean size) and at most 0.10 eV, in 174 cases, with two more k-points each way in rev-vdW-DF2. Lone atoms' formation energies then moved by a mean 0.01 eV (1% of their mean size) and at most 0.14 eV, in 171 cases. The Bader charges' grid wasn't tested.", "Our DFT code, a second code with its own datasets, differed on the energies between states and tops by a mean 0.02 eV (1% of their mean size) and at most 0.14 eV, in 122 cases, and in r²SCAN+rVV10 by a mean 0.02 eV (1% of their mean size) and at most 0.15 eV, in 122 cases. It didn't repeat the formation energies.", "On lattice sites, a larger slab moved those differences in rev-vdW-DF2 by a mean 0.11 eV (13% of their mean size) and at most 0.53 eV, in 18 cases, and the formation energies by a mean 0.09 eV (5% of their mean size) and at most 0.59 eV, in 20 cases.", "Between the atoms, a larger slab moved those differences in rev-vdW-DF2 by a mean 0.08 eV (4% of their mean size) and at most 0.37 eV, in 9 cases, and the formation energies by a mean 0.05 eV (4% of their mean size) and at most 0.20 eV, in 9 cases.", "With three times the starts, on the same potential, 1 of 119 states and 1 of 15 tops were new or over 0.05 eV lower."], "states": {"on the face": {"formation_energy_eV": {"from": "NH3 less 3/2 H2, in the gas", "rev-vdW-DF2": -0.78, "RPBE": -0.38, "BEEF-vdW": -0.65, "r²SCAN+rVV10": -0.74, "range": "0.40 eV, 63% of their mean size", "signs": "agree"}, "in_rev-vdW-DF2": {"depth_Å": -1.28, "height_over_the_clean_face's_outermost_atoms_Å": 0.82, "nearest_neighbours_Å": {"Si": [1.73], "Ti": [1.96, 1.98]}, "bader_charge_e": -1.69, "largest_move_of_a_film_atom_Å": 0.21, "strain_energy_of_the_film_without_its_guests_on_the_structures_mesh_eV": 0.3, "wavenumbers_cm-1": "424 489 617", "it_and_its_neighbours_Å": "N 0.00 0.00 0.82; Si -1.23 -0.96 0.06; Ti -0.27 1.42 -0.50; Ti 1.62 -0.78 0.01"}}, "shallow": {"formation_energy_eV": {"from": "NH3 less 3/2 H2, in the gas", "rev-vdW-DF2": 0.56, "RPBE": 1.11, "BEEF-vdW": 0.83, "r²SCAN+rVV10": 0.76, "range": "0.55 eV, 67% of their mean size", "signs": "agree"}, "energy_over_that_on_the_face_eV": {"rev-vdW-DF2": 1.34, "RPBE": 1.5, "BEEF-vdW": 1.48, "r²SCAN+rVV10": 1.5, "range": "0.16 eV, 11% of their mean size", "signs": "agree"}, "in_rev-vdW-DF2": {"depth_Å": 0.28, "height_over_the_clean_face's_outermost_atoms_Å": -0.64, "nearest_neighbours_Å": {"Si": [1.81, 1.91], "Ti": [1.91, 2.15]}, "bader_charge_e": -1.94, "largest_move_of_a_film_atom_Å": 0.93, "strain_energy_of_the_film_without_its_guests_on_the_structures_mesh_eV": 1.22, "wavenumbers_cm-1": "270 388 717", "it_and_its_neighbours_Å": "N 0.00 0.00 -0.64; Si -0.41 -1.21 0.64; Ti 0.05 1.91 -0.68; Si 0.71 -0.06 -2.41; Ti 2.00 -0.62 -0.13"}}, "deep": {"formation_energy_eV": {"from": "NH3 less 3/2 H2, in the gas", "rev-vdW-DF2": 1.13, "RPBE": 1.71, "BEEF-vdW": 1.5, "r²SCAN+rVV10": 1.32, "range": "0.58 eV, 41% of their mean size", "signs": "agree"}, "energy_over_that_on_the_face_eV": {"rev-vdW-DF2": 1.92, "RPBE": 2.09, "BEEF-vdW": 2.15, "r²SCAN+rVV10": 2.06, "range": "0.23 eV, 11% of their mean size", "signs": "agree"}, "in_rev-vdW-DF2": {"depth_Å": 2.66, "height_over_the_clean_face's_outermost_atoms_Å": -3.22, "nearest_neighbours_Å": {"Si": [1.74, 1.77], "Ti": [1.9, 2.28]}, "bader_charge_e": -2.07, "largest_move_of_a_film_atom_Å": 0.39, "strain_energy_of_the_film_without_its_guests_on_the_structures_mesh_eV": 1.09, "wavenumbers_cm-1": "324 668 735", "it_and_its_neighbours_Å": "N 0.00 0.00 -3.22; Si -0.64 -0.99 -1.93; Si 0.72 -0.14 -4.83; Ti 0.03 1.85 -2.77; Ti 1.99 -0.65 -2.34"}}}, "barriers": {"rates": "By transition-state theory for one atom, at kT/h over the highest in free energy of the top and the two states, with no tunnelling or count of equivalent paths. Only that atom vibrates, harmonically and as in rev-vdW-DF2, with modes under 50 cm⁻¹ raised to that. At a top it has the two modes across its own motion.", "°C": [200, 300, 400], "from the face to the shallow state": {"route": "PET-MAD's route has 1 saddle.", "inward": {"barrier_eV": {"rev-vdW-DF2": 1.34, "RPBE": 1.5, "BEEF-vdW": 1.48, "r²SCAN+rVV10": 1.5, "range": "0.16 eV, 11% of their mean size"}, "rev-vdW-DF2_zero_point_change_to_the_top_eV": -0.03, "rev-vdW-DF2_prefactor_at_300_°C_per_s": "9.1e+12", "log10_rate_constant_per_s": {"rev-vdW-DF2": [-1.1, 1.4, 3.1], "RPBE": [-2.7, 0.2, 2.2], "BEEF-vdW": [-2.6, 0.3, 2.3], "r²SCAN+rVV10": [-2.7, 0.0, 2.0], "range": [1.6, 1.4, 1.1]}}, "outward": {"barrier_eV": {"rev-vdW-DF2": 0.0, "RPBE": 0.0, "BEEF-vdW": 0.0, "r²SCAN+rVV10": 0.0, "range": "0.00 eV, of values near zero"}, "rev-vdW-DF2_zero_point_change_to_the_top_eV": -0.02, "rev-vdW-DF2_prefactor_at_300_°C_per_s": "6.3e+12", "log10_rate_constant_per_s": {"rev-vdW-DF2": [12.9, 12.9, 12.9], "RPBE": [13.0, 13.1, 13.1], "BEEF-vdW": [13.0, 13.1, 13.1], "r²SCAN+rVV10": [13.0, 13.0, 13.0], "range": [0.1, 0.2, 0.2]}}, "top_in_rev-vdW-DF2": {"depth_Å": 0.12, "height_over_the_clean_face's_outermost_atoms_Å": -0.47, "nearest_neighbours_Å": {"Si": [1.79, 2.03], "Ti": [1.9, 2.12]}, "bader_charge_e": -1.85, "largest_move_of_a_film_atom_Å": 1.03, "strain_energy_of_the_film_without_its_guests_on_the_structures_mesh_eV": 1.23, "wavenumbers_cm-1": "341 720", "it_and_its_neighbours_Å": "N 0.00 0.00 -0.47; Si -0.41 -1.28 0.70; Ti 0.03 1.88 -0.68; Si 0.69 -0.04 -2.39; Ti 1.99 -0.62 -0.11"}, "minima_on_its_two_sides_in_rev-vdW-DF2": {"outer": {"is": "on the face", "depth_Å": -1.28, "eV_against_the_top_on_the_structures_mesh": -1.39}, "inner": {"is": "shallow", "depth_Å": 0.3, "eV_against_the_top_on_the_structures_mesh": 0.0}}}, "from the shallow state to the deep state": {"route": "PET-MAD's route has 5 saddles, of which DFT tried the highest 4. DFT tried the tops of 3 routes.", "inward": {"no_single_barrier_or_rate": "In rev-vdW-DF2 on the structures' mesh, the route passes a minimum 1.38 eV under this state, at a depth of -1.3 Å, from which it has to climb 2.60 eV. That minimum would hold the atom, and the top's height wouldn't give the time that this way takes.", "top_over_this_state_eV": {"rev-vdW-DF2": 1.23, "RPBE": 1.27, "BEEF-vdW": 1.4, "r²SCAN+rVV10": 1.39, "range": "0.17 eV, 13% of their mean size"}}, "outward": {"no_single_barrier_or_rate": "In rev-vdW-DF2 on the structures' mesh, the route passes a minimum 1.92 eV under this state, at a depth of -1.3 Å, from which it has to climb 1.39 eV. That minimum would hold the atom, and the top's height wouldn't give the time that this way takes.", "top_over_this_state_eV": {"rev-vdW-DF2": 0.65, "RPBE": 0.68, "BEEF-vdW": 0.73, "r²SCAN+rVV10": 0.83, "range": "0.18 eV, 25% of their mean size"}}, "top_in_rev-vdW-DF2": {"depth_Å": 2.83, "height_over_the_clean_face's_outermost_atoms_Å": -3.29, "nearest_neighbours_Å": {"Si": [1.87, 2.16, 2.16], "Ti": [1.91, 1.92]}, "bader_charge_e": -1.81, "largest_move_of_a_film_atom_Å": 0.33, "strain_energy_of_the_film_without_its_guests_on_the_structures_mesh_eV": 0.87, "wavenumbers_cm-1": "400 687", "it_and_its_neighbours_Å": "N 0.00 0.00 -3.29; Si 0.45 -1.21 -1.93; Ti 1.21 1.30 -2.58; Ti -1.18 -0.51 -4.71; Si 1.69 -0.42 -4.56; Si -1.74 1.19 -2.81"}, "minima_on_its_two_sides_in_rev-vdW-DF2": {"outer": {"is": "deep", "depth_Å": 2.7, "eV_against_the_top_on_the_structures_mesh": -0.37}, "inner": {"is": "deep", "depth_Å": 2.65, "eV_against_the_top_on_the_structures_mesh": -0.68}}}}, "run_times": ["rev-vdW-DF2 single points on a crystal at several volumes in VASP (6 atoms): 784 s on 16 vCPUs (AMD EPYC).", "RPBE single points on a crystal at several volumes in VASP (6 atoms): 281 s on 16 vCPUs (AMD EPYC).", "BEEF-vdW single points on a crystal at several volumes in VASP (6 atoms): 917 s on 16 vCPUs (AMD EPYC).", "r²SCAN+rVV10 single points on a crystal at several volumes in VASP (6 atoms): 1,004 s on 16 vCPUs (AMD EPYC).", "a search with the learned potential PET-MAD, 6 runs (60 to 61 atoms): 17 to 2,933 s each on 16 vCPUs (AMD EPYC, Intel Xeon).", "rev-vdW-DF2 relaxation of a slab in VASP, with the learned potential PET-MAD choosing the steps, 14 runs (60 to 61 atoms): 341 to 2,220 s each on 16 vCPUs (AMD EPYC, Intel Xeon).", "rev-vdW-DF2 single point on a slab in VASP, with Bader's charges by critic2, 6 runs (60 to 61 atoms): 597 to 2,747 s each on 16 vCPUs (AMD EPYC, Intel Xeon).", "RPBE, BEEF-vdW and r²SCAN+rVV10 single points on a slab in VASP, 6 runs (60 to 61 atoms): 2,307 to 5,803 s each on 16 vCPUs (AMD EPYC, Intel Xeon).", "rev-vdW-DF2 test for spin in VASP (60 atoms): 1,679 s on 16 vCPUs (Intel Xeon).", "rev-vdW-DF2 test for spin, force constants of a guest, and single point without it in VASP, 5 runs (61 atoms): 1,839 to 5,431 s each on 16 vCPUs (AMD EPYC, Intel Xeon).", "rev-vdW-DF2 search for a saddle in VASP, with the learned potential PET-MAD choosing the steps, 7 runs (61 atoms): 820 to 2,178 s each on 16 vCPUs (AMD EPYC, Intel Xeon).", "rev-vdW-DF2 relaxations from a saddle's two sides in VASP, with the learned potential PET-MAD choosing the steps, 2 runs (61 atoms): 1,843 to 2,255 s each on 16 vCPUs (AMD EPYC, Intel Xeon).", "rev-vdW-DF2 relaxation of a molecule, and its single points in four functionals, in VASP, 2 runs (2 to 4 atoms): 132 to 197 s each on 16 vCPUs (AMD EPYC, Intel Xeon)."]}